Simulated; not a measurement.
{"formula": "Ba3YSn2O9", "space_group": "P-3m1", "property": "magnetic moments under pressure", "method": {"name": "r²SCAN, from cells of slightly less and more volume with the shape and atoms relaxed, at 0 K", "program": "dft", "known_error": "In our tests of r²SCAN on three strongly magnetic metals, the net moment's fall with pressure was within 12% of the measured one in two of them, but three times too small in YFe₂, and in 29 crystals whose d ln m/d ln V was 1 or more, another meta-GGA found no magnetic order in half, and typically differed by a factor of two in the rest."}, "notes": ["The values leave out spin–orbit coupling.", "The remaining notes are on the crystal's structure and ground state.", "r²SCAN can give a metal moments that are too large, or that the real one lacks, and can choose the wrong order."], "caution": "The crystal's structure or ground state is in some doubt; see the notes after the results.", "values": {"log_moment_slope_with_log_volume": 0.28, "hydrostatic_bulk_modulus_GPa": 137}, "structure": {"cell": {"a": 5.97, "c": 7.335}, "sites": [["Ba", "1a", 0, 0, 0], ["Ba", "2d", "1/3", "2/3", 0.3319], ["Y", "1b", 0, 0, 0.5], ["Sn", "2d", "1/3", "2/3", 0.8382], ["O", "3e", 0.5, 0, 0], ["O", "6i", 0.1726, 0.8274, 0.6781]], "relaxed_in": "r²SCAN", "starting_structure": "a calculated one from the Alexandria database"}, "ground_state": {"method": "r²SCAN", "program": "dft", "energy_above_hull_meV_per_atom": 37, "magnetic_order": "ferromagnetic", "kind_of_order_is_decided_in_this_method": false}, "notes_on_the_results": {"notes": ["With 2% less and more volume (steps of 0.02 in ln V), and the shape and atoms relaxed, in the same magnetic order, the pressure changes by +2.87 and −2.62 GPa, which is a bulk modulus of 137 GPa. Each 1% of volume changes a by 0.33% and c by 0.34%.", "The integral of the spin density's size, which is 0.08 μB per atom, changes by −0.57% when squeezed and by +0.54% when stretched, so d ln m/d ln V is 0.28. The net moment doesn't change.", "The remaining notes are on the crystal's structure and ground state.", "The magnetic order is undecided, since the lowest states are too close to rank with confidence.", "The ground state's Fermi level lies about 0.2 eV below a gap of about 3.4 eV, with 1 hole between them for every 15 atoms. The crystal's carriers and moments are those of holes in its anions' p bands. A functional without exact exchange spreads such holes too far, and so can a hybrid on the same symmetric structure. A real crystal would probably trap them, on single anions or in bonds between two, and not be a magnetic metal."]}, "run_times": {"this_property": ["r²SCAN relaxation in a fixed cell, 5 runs (15 atoms, 525 k-points, spin-polarised): from 21 s (2 steps) to 61 s (4 steps) on 16 vCPUs (AMD EPYC), summing to 2.7 min."]}}